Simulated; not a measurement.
{"formula": "SrMnF4", "space_group": "I4/mcm", "property": "relaxed structure and formation energy", "method": {"name": "r²SCAN+U (U = 1.7 eV on Mn)", "program": "dft", "known_error": "On oxides and halides with a U in our tests, it missed measured formation enthalpies by 0.03 eV per atom and volumes by 1% on average. Its competing phases and elements may have used any of our builds. Put on one zero, their energies agreed within 0.13 meV per atom in nine of ten, but about one magnetic run in fifty ended in another state."}, "notes": ["A learned potential took the relaxation's first steps, and DFT finished it. No distortion of lower symmetry was looked for, except any that an order of spins or orbitals brings, so the crystal may be unstable against one.", "The hull is built from a list of measured and predicted phases of these elements, in the same method. Most of those were relaxed by a learned potential and then loosely by DFT, which in a few left the potential's cell as it was.", "The energies of the metals with a U, and of O₂, F₂ and Cl₂, each have a shift that is fitted to measured formation enthalpies.", "In our tests on fluorides of Cr and Co, the method favoured the metal's higher valence by about 0.2 eV per metal atom, which bears on the energy above the hull.", "The formation energy is relative to fcc Sr (ferromagnetic in r²SCAN, unlike the real metal; the moments lower that metal by about 8 meV per Sr atom), Mn's fitted energy and F₂'s fitted energy.", "In our tests on five chlorides and bromides, the gap in r²SCAN with a U was up to 1.5 eV too narrow. We have tested no fluoride, whose gap may be several eV too narrow.", "r²SCAN+U can choose the wrong magnetic order, or give one to a crystal that really has none."], "values": {"formation_energy_eV_per_atom": -3.557, "energy_above_hull_meV_per_atom": 47, "band_gap_eV": 3.91, "gap_is_direct": false, "least_direct_gap_eV": 4.0, "density_g_per_cm3": 4.17, "volume_Å3_per_atom": 14.5, "magnetic_order": "antiferromagnetic", "kind_of_order_is_decided_in_this_method": true, "net_moment_μB_per_formula_unit": 0.0, "dimensions_of_bonding": 3, "is_polar": false, "nearest_neighbours_Å": {"Mn–F": 2.07, "Sr–F": 2.47}, "neighbours": {"Sr": "8 F at 2.47 Å", "Mn": "8 F (4 at 2.07 and 4 at 2.74 Å)", "F": "2 Mn at 2.07 and 2.74 Å and 2 Sr at 2.47 Å"}, "shortest_distances_of_other_pairs_Å": {"Sr–Mn": 3.94, "Sr–Sr": 3.96, "Mn–Mn": 3.96}, "lowest_mixture_of_other_formulas": [{"formula": "MnF2", "space_group": "P4_2/mnm", "share_of_atoms": 0.5, "formation_energy_eV_per_atom": -2.953, "structure_is_from": "the Materials Project"}, {"formula": "SrF2", "space_group": "Fm-3m", "share_of_atoms": 0.5, "formation_energy_eV_per_atom": -4.254, "structure_is_from": "the Materials Project"}], "energy_above_that_mixture_meV_per_atom": 47}, "structure": {"cell": {"a": 5.599, "c": 11.102}, "sites": [["Sr", "4a", 0, 0, 0.25], ["Mn", "4d", 0, 0.5, 0], ["F", "16l", 0.1991, 0.6991, 0.1212]], "relaxed_in": "r²SCAN+U (U = 1.7 eV on Mn)", "before_relaxation": {"source": "a calculated one from the Open Quantum Materials Database", "space_group": "I4/mcm", "cell": {"a": 5.571, "c": 10.741}, "sites": [["Sr", "4a", 0, 0, 0.25], ["Mn", "4d", 0, 0.5, 0], ["F", "16l", 0.2005, 0.7005, 0.1213]]}}, "notes_on_the_results": {"notes": ["Through its 8 F, Sr shares edges with 4 Sr and 8 Mn. Through its 8 F, Mn shares edges with 8 Sr and 4 Mn.", "Another structure of this formula, one from Alexandria in space group I4_1/a, lies 17 meV per atom below the crystal. That structure has a formation energy of −3.574 eV per atom and 14.7 Å³ per atom, and is listed with 12 atoms in its primitive cell. On its own mesh of k-points, that structure's gap is 4.7 eV in r²SCAN+U (a full calculation may find another magnetic order, and a gap that differs by about 1 eV).", "The relaxed crystal is itself among the listed phases, one built by analogy with a form of SrCrF₄.", "Occupations of the d shells' natural orbitals, out of 1 for each spin, with U = 1.7 eV on Mn: Mn, majority 1.00 × 3, 0.99, 0.98 and minority 0.09, 0.04, 0.03, 0.02 × 2.", "The band gap is indirect, from the zone-boundary point k = (0.5, 0.5, 0) to Γ. The least direct gap lies at Γ. Here k is in the reciprocal axes of the conventional cell."]}, "run_times": {"relaxation_and_ground_state": ["The learned potential PET-OMat, first guess at the structure, which DFT may not use (12 atoms): 10 s on 4 vCPUs (AMD EPYC).", "r²SCAN+U single point, 9 runs (spin-polarised): from 6 s (12 atoms, 32 k-points, light settings) to 25 s (12 atoms, 245 k-points) on 4 vCPUs (Intel Xeon), summing to 1.7 min.", "r²SCAN+U single point, 2 runs (spin-polarised): 9 s (12 atoms, 245 k-points) and 10 s (24 atoms, 32 k-points, light settings) on 16 vCPUs (Intel Xeon).", "r²SCAN+U relaxation (12 atoms, 75 k-points, spin-polarised, 5 steps): 13 s on 4 vCPUs (Intel Xeon).", "r²SCAN+U single point with band energies, 2 runs (12 atoms, 245 k-points, spin-polarised): 7 s (bands at 15 k-points) and 18 s (bands at 64 k-points) on 16 vCPUs (Intel Xeon).", "Together these used 20 vCPU-minutes."]}}